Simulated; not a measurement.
{"formula": "YHf2Ir2", "space_group": "I4/mmm", "property": "electric field gradients and quadrupole couplings", "method": {"name": "r²SCAN", "program": "dft", "known_error": "These runs use's own PAW data, which differ from the ground state's."}, "notes": ["The gradients are for atoms at rest. Vzz is the tensor's principal value of largest size. A coupling is the size of eQVzz/h, for the isotope's tabulated quadrupole moment Q (Stone, IAEA, INDC(NDS)-0833, 2021).", "Spin–orbit coupling is left out, which can move the gradients at and beside Hf and Ir. In our tests it moved some heavy elements' by next to nothing, and Bi's in Bi₂Se₃ by over half."], "caution": "Some of these results are doubtful; see the notes after them.", "structure": {"cell": {"a": 4.448, "c": 10.943}, "sites": [["Y", "2a", 0, 0, 0], ["Hf", "4d", 0, 0.5, 0.25], ["Ir", "4e", 0, 0, 0.3845]], "relaxed_in": "r²SCAN", "starting_structure": "a calculated one from the Alexandria database"}, "values": {"sites": {"Y": {"Vzz_1e21_V_per_m2": 4.29, "asymmetry": 0.0}, "Hf": {"Vzz_1e21_V_per_m2": 17.3, "asymmetry": 0.0, "isotope": "177Hf", "quadrupole_coupling_size_MHz": 1406, "highest_NQR_line_MHz": 301}, "Ir": {"Vzz_1e21_V_per_m2": -14.7, "asymmetry": 0.0, "Vzz_axis": "along c (towards a neighbouring Ir)", "isotope": "191Ir", "quadrupole_coupling_size_MHz": 290, "highest_NQR_line_MHz": 145}}}, "ground_state": {"method": "r²SCAN", "program": "dft", "energy_above_hull_meV_per_atom": 38, "magnetic_order": "none"}, "notes_on_the_results": {"notes": ["By Löwdin's projections in the DFT code, Ir's d orbitals hold 7.98 electrons, and dxy + dx²−y² − (dxz + dyz)/2 − dz² is +0.06, with z along the axis of Vzz. These counts move charge from anions to cations, so they compare only between sites with like neighbours, and to about 0.03 electron. A positive imbalance makes Vzz more positive, but uneven p orbitals, which aren't counted, often outweigh it.", "The gradient at Ir is less sure than the known error says.", "At Y and Hf, a coarser mesh of k-points may change the gradient by up to a quarter, or by 0.04 × 10²¹ V/m² where it is small."]}, "run_times": {"this_property": ["r²SCAN single point with electric field gradients (5 atoms, 3,888 k-points): 2.1 min on 4 vCPUs (Intel Xeon).", "r²SCAN single point with electric field gradients on a coarser k-mesh as a check (5 atoms, 1,600 k-points): 25 s on 4 vCPUs (Intel Xeon).", "r²SCAN single point (5 atoms, 864 k-points): 17 s on 4 vCPUs (AMD EPYC).", "Together these used 11 vCPU-minutes."]}}